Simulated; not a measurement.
{"formula": "Mg6NiCu", "space_group": "Amm2", "property": "plasma frequency and Fermi velocity", "method": {"name": "r²SCAN", "program": "The DFT code and BoltzTraP2 26.3.1", "known_error": "In our tests on 28 metals, its plasma frequencies missed the measured ones by 13% in the median and were mostly too high, most of all in the magnets Fe and FeSn, at 1.7 and 2.6 times the measured."}, "notes": ["BoltzTraP2 interpolated the bands from 1600 irreducible k-points. The sums over the Fermi surface are at 300 K, without spin–orbit coupling. The plasma frequency is Drude's, unscreened. All electrons are taken to have one mean free path λ, which isn't calculated. Correlations that make electrons heavier are left out."], "values": {"plasma_frequency_eV": 6.13, "rms_fermi_velocity_1e5_m_per_s": 8.63, "resistivity_times_mean_free_path_1e-16_ohm_m2": 11.7, "lowest_plasma_frequency_eV": 5.63, "highest_plasma_frequency_eV": 6.58, "resistivity_times_mean_free_path_along_best_axis_1e-16_ohm_m2": 10.3, "resistivity_times_mean_free_path_along_worst_axis_1e-16_ohm_m2": 13.5}, "structure": {"cell": {"a": 4.447, "b": 6.96, "c": 9.343}, "sites": [["Mg", "2a", 0, 0, 0], ["Mg", "2b", 0.5, 0, 0.2527], ["Mg", "4d", 0, 0.2163, 0.7395], ["Mg", "4e", 0.5, 0.2107, 0.5108], ["Ni", "2a", 0, 0, 0.4566], ["Cu", "2b", 0.5, 0, 0.7917]], "relaxed_in": "r²SCAN", "starting_structure": "a calculated one from the Alexandria database"}, "ground_state": {"method": "r²SCAN", "program": "dft", "energy_above_hull_meV_per_atom": 97, "magnetic_order": "none"}, "notes_on_the_results": {"notes": ["The plasma frequency is 6.58 eV along a, 6.15 along b and 5.63 along c, with a root mean square of 6.13. On their own k-mesh, these sums have 0.35 states per eV and atom at the Fermi level.", "The resistivity times λ is 10.3 × 10⁻¹⁶ Ω m² along a, 11.7 along b and 13.5 along c, with a harmonic mean of 11.7."]}, "run_times": {"this_property": ["r²SCAN single point with band energies (8 atoms, 288 k-points, bands at 97 k-points): 31 s on 4 vCPUs (Intel Xeon).", "r²SCAN single point with band energies, 6 runs (8 atoms, 288 k-points): from 11 s (bands at 320 k-points) to 91 s (bands at 1,600 k-points) on 16 vCPUs, summing to 2.7 min.", "BoltzTraP2, band interpolation and Boltzmann transport, 4 runs (8 atoms, 6 bands): from 9 s (97 irreducible k-points) to 19 s (1,600 irreducible k-points) on 4 vCPUs (Intel Xeon), summing to 49 s.", "Together these used 48 vCPU-minutes."]}}